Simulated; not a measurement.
{"formula": "LiNbO3", "space_group": "R3c", "property": "refractive index and optical absorption", "method": {"name": "r²SCAN by independent particles, moved to HSE06's gap, without excitons, local fields, phonons or spin–orbit coupling", "program": "dft", "known_error": "In our tests on 54 crystals with direct gaps over 1.2 eV, it missed the refractive index measured below the gap by 3% on average, while Abbe numbers were about a quarter too high, and absorption near the edge was often only half the measured."}, "notes": ["The onsets share the error of HSE06's gap. In our tests on 35 oxides of early transition metals to which it gave over 4 eV, HSE06's gap was always wider than the measured one, mostly an edge of absorption, by 1.0 eV on average.", "The remaining notes are on the crystal's structure and ground state.", "In a wide-gap oxide of Ti, V, Nb, Ta, Mo or W, the gap in r²SCAN is typically 0 to 15% below the measured edge of absorption, by our tests."], "structure": {"cell": {"a": 5.138, "c": 13.885}, "sites": [["Li", "6a", 0, 0, 0], ["Nb", "6a", 0, 0, 0.218], ["O", "18b", 0.0448, 0.3436, 0.281]], "relaxed_in": "r²SCAN", "starting_structure": "a measured one from the Crystallography Open Database"}, "values": {"refractive_index_at_long_wavelengths": 2.17, "electronic_permittivity": 4.69, "refractive_index_at_589_nm": 2.23, "refractive_index_at_589_nm_by_polarisation": {"across c": 2.26, "along c": 2.16}, "birefringence_at_long_wavelengths": 0.097, "birefringence_at_589_nm": 0.106, "abbe_number": 26, "onset_of_direct_absorption_at_1_per_μm_eV": 5.1, "onset_above_band_gap_eV": 0.07, "onset_of_direct_absorption_at_10_per_μm_eV": 5.3, "direct_absorption_at_589_nm_per_μm": 0, "efficiency_of_an_ideal_solar_cell_0.5_μm_thick_by_direct_absorption_percent": 0.0}, "measured": ["The measured optical gap is 3.95 eV, taking the gap as indirect, at an unstated temperature, by optical absorption, on a near-stoichiometric single crystal, taken here to be of the form with space group R3c (Bhatt et al., Physica Status Solidi A, 2012).", "The measured electronic permittivity is 4.6, along c (quoted by Li et al., Scientific Reports, 2016).", "The measured refractive index is 2.13, for light of 1,550 nm polarised along c (quoted by Zhu et al., arXiv:2102.11956, 2021).", "The measured refractive index is 2.21, for light of 1,550 nm polarised in the basal plane (quoted by Zhu et al., arXiv:2102.11956, 2021).", "A measured optical gap includes the effect of vibrations, which usually narrow it, by as much as 1 eV in the widest gaps. The exciton's binding lowers it too, and only some calculations include that. It can lie above a calculated one where the gap is indirect or forbidden, or where it is read from a Tauc plot, which depends on the kind of transition that is assumed.", "An index that is measured with visible or near-infrared light lies above its long-wavelength limit, and the more so the nearer the light is to the gap.", "Measured: electronic permittivity 4.5 (single crystal, at 1060 nm, square of refractive index at 1.06 um).", "Measured: refractive index 2.15 (at 1300 nm).", "Measured: refractive index 2.272 (trigonal 3m, in the basal plane).", "Measured: refractive index 2.2 (along c, typical value).", "Measured: refractive index 2.3 (single crystal, birefringent).", "Measured: refractive index 2.29 (trigonal, single crystal, at 589 nm, in the basal plane).", "Measured: refractive index 2.23 (single crystal, at 589 nm, along c).", "Measured: refractive index 2.286 (single crystal, n0).", "Measured: refractive index 2.286 (ferroelectric, trigonal, single crystal, at 633 nm, in the basal plane).", "Measured: refractive index 2.2 (at 550 nm, along c, 300 K).", "Measured: size of the birefringence 0.0919 (single crystal, at 600 nm).", "Measured: size of the birefringence 0.0898 (single crystal, at 650 nm).", "Measured: size of the birefringence 0.09 (single crystal, at 589 nm)."], "ground_state": {"method": "r²SCAN", "program": "dft", "energy_above_hull_meV_per_atom": 0, "magnetic_order": "none"}, "notes_on_the_results": {"notes": ["Every transition is moved up by 1.03 eV, which makes the least direct gap 5.10 eV, as in HSE06. The band gap in HSE06 is 5.03 eV, and without phonons nothing is absorbed between the two.", "The transition across r²SCAN's least direct gap, at Γ, is weak: its Kane energy 2|p|²/m is 0.33 eV, as a mean over polarisations (0.50 across c and 0.00 along c). Several states lie at each end, and the Kane energy is summed over those at one end. The first transition at that point whose mean Kane energy is 1 eV or more lies 0.88 eV higher.", "The polarisations' onsets lie close together: their spread, from where one reaches 1 per μm to where all do, is 0.03 eV.", "Up to 12 eV, the mean ε₂, smoothed, has peaks of 8.8 at 5.8 eV, 10 at 6.6 eV and 5.8 at 10.2 eV."]}, "run_times": {"this_property": ["HSE06 single point with band energies (10 atoms, 4×4×4 k-mesh, bands at 5 k-points): 54 s on 16 vCPUs (Intel Xeon).", "r²SCAN single point with independent-particle optics, 2 runs (10 atoms, 196 k-points): 15 s (1 k-point for the optics, 27 empty bands) and 2.4 min (36 empty bands) on 4 vCPUs (Intel Xeon).", "Together these used 25 vCPU-minutes."]}}